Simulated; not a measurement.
{"formula": "Ti5In2Al", "space_group": "I4/mmm", "property": "orbital make-up of the electronic states", "method": {"name": "r²SCAN, with Löwdin's projections of the states", "program": "our DFT code", "known_error": "In our tests on 61 crystals, our DFT code and VASP agreed within 0.05 eV on a centre and 1 point on a share nine times in ten, but another choice of orbitals often changes a share by 10 to 60% of itself, and typically moves a centre by 0.1 eV, or by 0.3 for an early metal's d and 0.7 for a metal's p."}, "notes": ["Our DFT code projects the states on free atoms' orbitals, made orthogonal by Löwdin's method, and our own script averages over energy, so counts and shares are approximate.", "A shell's centre is the mean energy of the middle 80% of its filled states, over all its element's atoms, and its marks are the means around their 10% and 90% points. Its count includes its share of the bonds, so a formally empty shell has one too.", "Energies are from the Fermi level, and states are counted down to −17 eV. A shell may have gaps between its marks, so its centre is a mean and needn't be a level. Weight in a distant band can pull a mark far out, and the centre too.", "Densities of states are of both spins, and are converged to about 5%, except beside narrow peaks and in dips. Those at the Fermi level are averaged over about 0.1 eV, so beside a steep edge they take in its tail.", "The rest of the states lies in shells that aren't named, such as most elements' outer s, or in no orbital, as between the atoms. Most metals' empty p shells aren't projected on, so their neighbours' counts and shares take in part of that weight.", "These states are calculated without spin–orbit coupling, which would split In 5p.", "The remaining notes are on the crystal's structure and ground state.", "r²SCAN can give a metal moments that are too large, or that the real one lacks, and can choose the wrong order."], "caution": "The crystal's structure or ground state is in some doubt; see the notes after the results.", "values": {"filled_shells": {"Ti 3d": {"electrons_per_atom": 2.9, "centre_eV": -1.26, "lower_mark_eV": -3.2, "upper_mark_eV": -0.3}, "In 5s": {"electrons_per_atom": 1.1, "centre_eV": -6.28, "lower_mark_eV": -9.2, "upper_mark_eV": -2.6}, "In 5p": {"electrons_per_atom": 2.5, "centre_eV": -3.21, "lower_mark_eV": -7.4, "upper_mark_eV": -0.9}, "Al 3p": {"electrons_per_atom": 2.6, "centre_eV": -2.4, "lower_mark_eV": -4.2, "upper_mark_eV": -1.1}}, "states_at_the_fermi_level_per_eV_per_atom": 0.83, "mean_states_per_eV_per_atom_in_ranges_from_the_fermi_level": {"−1.5 to 0 eV": 0.93, "−0.3 to 0 eV": 0.86, "0 to 0.3 eV": 0.66, "0 to 1.5 eV": 0.92}, "shares_at_the_fermi_level_percent": {"Ti 3d": 79, "In 5p": 9, "Al 3p": 3, "In 5s": 1, "the rest": 8}, "states_at_the_fermi_level_per_eV_per_atom_of_its_element": {"Ti 3d": 1.05, "In 5s": 0.038, "In 5p": 0.3, "Al 3p": 0.2}}, "structure": {"cell": {"a": 4.103, "c": 17.107}, "sites": [["Ti", "2a", 0, 0, 0], ["Ti", "8g", 0, 0.5, 0.1174], ["In", "4e", 0, 0, 0.2493], ["Al", "2b", 0, 0, 0.5]], "relaxed_in": "r²SCAN", "starting_structure": "a calculated one from the Alexandria database"}, "ground_state": {"method": "r²SCAN", "program": "our DFT code", "energy_above_hull_meV_per_atom": 11, "magnetic_order": "antiferromagnetic", "kind_of_order_is_decided_in_this_method": false}, "notes_on_the_results": {"notes": ["Within 1.5 eV of the Fermi level the density of states, per eV and atom and averaged over about 0.1 eV, is highest (1.37) at the upper end of that range. Within 1.5 eV of the Fermi level it is lowest (0.63) at +0.15 eV.", "The remaining notes are on the crystal's structure and ground state.", "The magnetic order is undecided, since the lowest states are too close to rank with confidence."]}, "run_times": {"this_property": ["Our DFT code, r²SCAN single point with density of states, 2 runs (16 atoms, 243 k-points, 1,024-point k-mesh for the density of states, spin-polarised): 72 to 89 s each on 16 vCPUs (AMD EPYC)."]}}